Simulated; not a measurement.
{"formula": "RbPH2", "space_group": "C2/c", "property": "electric field gradients and quadrupole couplings", "method": {"name": "r²SCAN", "program": "dft", "known_error": "In our tests on 74 crystals, 83 quadrupole couplings of various elements lay typically 10% from the measured ones, and within 25% four times in five, though small ones can be far off."}, "notes": ["The gradients are for atoms at rest. Vzz is the tensor's principal value of largest size. A coupling is the size of eQVzz/h, for the isotope's tabulated quadrupole moment Q (Stone, IAEA, INDC(NDS)-0833, 2021).", "Our tests had no ²H.", "The remaining notes are on the crystal's structure and ground state.", "The gap in r²SCAN is typically 20 to 30% too narrow, by our tests."], "caution": "Some of these results are doubtful; see the notes after them.", "structure": {"cell": {"a": 7.188, "b": 7.291, "c": 7.154, "beta": 105.21}, "sites": [["Rb", "4e", 0, 0.2282, 0.25], ["P", "4e", 0, 0.7493, 0.25], ["H", "8f", 0.117, 0.3854, 0.8712]], "relaxed_in": "r²SCAN", "starting_structure": "a calculated one from the Alexandria database"}, "values": {"sites": {"Rb": {"Vzz_1e21_V_per_m2": 1.31, "asymmetry": 0.83, "Vzz_axis": "along b (towards a neighbouring P)", "isotope": "87Rb", "quadrupole_coupling_size_MHz": 4.23, "highest_NQR_line_MHz": 2.35}, "P": {"Vzz_1e21_V_per_m2": -12.8, "asymmetry": 0.78}, "H": {"Vzz_1e21_V_per_m2": 1.76, "asymmetry": 0.17, "isotope": "2H", "quadrupole_coupling_size_MHz": 0.122, "highest_NQR_line_MHz": 0.096}}}, "ground_state": {"method": "r²SCAN", "program": "dft", "energy_above_hull_meV_per_atom": 0, "magnetic_order": "none"}, "notes_on_the_results": {"notes": ["Where the asymmetry is near 1, Vzz's sign and axis say little."]}, "run_times": {"this_property": ["r²SCAN single point with electric field gradients (8 atoms, 240 k-points): 9 s on 4 vCPUs (Intel Xeon)."]}}